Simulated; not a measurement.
{"formula": "Mg0.5Tb0.5S", "space_group": "Fm-3m", "property": "random alloy", "of": {"alloy": "Mg1-xTbxS", "x": 0.5}, "method": {"name": "r²SCAN on a special quasirandom cell of 60 atoms, at 0 K and without the entropy of mixing", "program": "Our DFT code, and icet 4.0 for the arrangement", "known_error": "We have no test on such alloys, and in our tests on eight alloys of two metals, the mixing energy missed the measured or fitted one by 17 meV per atom on average, and by 48 in Cu–Au."}, "notes": ["Mg and Tb differ by an odd number of valence electrons. The cell has no spin and no defect to compensate that, where a real alloy may trap or compensate its carriers.", "Holding 4f in the core leaves false steps in volume: in our tests on insulators it was about 2% too large with Pr or Nd and 1 to 2% too small with Dy to Tm, against about 0.5% too large with La, Y or Lu. So the end members' difference in size, and the mixing energy that comes from it, can be far off where that difference is small.", "The distances are means over each shared site's 6 nearest atoms.", "Tb is calculated as trivalent, with its 4f electrons held in the core, so their moment and levels are left out. Its PAW file is pslibrary's, regenerated with an added f projector that was set by agreement with VASP.", "Holding 4f in the core leaves false steps in formation energy from one lanthanide to the next. Gd's and Lu's, with 4f in the valence, are 0.15 and 0.2 too weak on that scale. The steps are smaller in alloys. A frozen 4f shell overstates the lanthanides' contraction."], "structure": {"cell": {"a": 5.403}, "sites": [[{"Mg": 0.5, "Tb": 0.5}, "4a", 0, 0, 0], ["S", "4b", 0.5, 0.5, 0.5]], "relaxed_in": "r²SCAN", "starting_structure": "one between the relaxed MgS and TbS, both begun in the structure of MgS, which is a measured one from the Crystallography Open Database"}, "values": {"mixing_energy_meV_per_atom": 83.8, "interaction_parameter_eV_per_shared_site": 0.671, "formation_energy_eV_per_atom": -1.904, "density_g_per_cm3": 5.21, "volume_Å3_per_atom": 19.71, "volume_above_vegards_law_percent": 1.8, "mean_nearest_neighbour_distances_Å": {"Mg–S": 2.65, "Tb–S": 2.76}}, "ground_state": {"method": "r²SCAN", "program": "our DFT code", "energy_above_hull_meV_per_atom": 84}, "notes_on_the_results": {"notes": ["The cell has no gap in r²SCAN, so HSE06 wasn't run.", "The mixing energy takes the end members on the cell's own k-points, and would be 83.4 meV per atom with them on their usual meshes. In our tests on small cells of metals, the k-points left errors of up to 4 meV per atom in the mixing energy.", "Neither end member was found to have moments outside the 4f shells of Tb, which are held in the core, and the cell was calculated without spin.", "The structure is the supercell's average, in MgS's symmetry, and the atoms lie up to 0.21 Å from its sites. A learned potential took the relaxation's first steps, and DFT finished it.", "The formation energy is relative to hcp Tb (taken without spin, though weak 5d moments would lower that metal by about 20 meV per atom in r²SCAN with 4f frozen), hcp Mg and orthorhombic S₈."]}, "run_times": {"this_property": ["Our DFT code, r²SCAN single point, 2 runs (2 atoms): 4 s (6×6×6 k-mesh, spin-polarised) and 5 s (1,024 k-points) on 4 vCPUs (Intel Xeon).", "Our DFT code, r²SCAN relaxation (2 atoms, 6×6×6 k-mesh, 4 steps): 3 s on 4 vCPUs (Intel Xeon).", "Our DFT code, r²SCAN single point with band energies, 3 runs (2 atoms, 6×6×6 k-mesh): from 3 s (bands at 18 k-points) to 4 s (bands at 68 k-points) on 4 vCPUs (Intel Xeon), summing to 10 s.", "The learned potential PET-OMat, first guess at the structure, which DFT may not use (2 atoms): 7 s on 4 vCPUs (AMD EPYC).", "Our DFT code, r²SCAN single point, 7 runs (2 atoms): from 5 s (6×6×6 k-mesh, spin-polarised) to 14 s (2,880 k-points) on 4 vCPUs (AMD EPYC), summing to 54 s.", "Our DFT code, r²SCAN single point (60 atoms, 96 k-points): 2.9 min on 16 vCPUs (AMD EPYC).", "Our DFT code, r²SCAN relaxation, 5 runs (2 atoms): from 6 s (9×9×9 k-mesh, 2 steps) to 9 s (17×17×17 k-mesh, 4 steps) on 4 vCPUs (AMD EPYC), summing to 40 s.", "Our DFT code, r²SCAN relaxation (60 atoms, 36 k-points, 5 steps): 2.1 min on 16 vCPUs (AMD EPYC).", "Our DFT code, r²SCAN single point with band energies (2 atoms, 1,024 k-points, bands at 177 k-points): 4 s on 4 vCPUs (AMD EPYC).", "The learned potential PET-OMat, relaxations of the shaken end members, with the choice of their supercell (60 atoms): 22 s on 4 vCPUs (AMD EPYC).", "icet and the learned potential PET-OMat, search for a special quasirandom structure, and its relaxation to start DFT from (60 atoms): 26 s on 4 vCPUs (AMD EPYC).", "Together these used 92 vCPU-minutes.", "Its runs, timed or not, include those on its pure end members."]}}